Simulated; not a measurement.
{"formula": "Ca3Pd8Au", "space_group": "R3m", "property": "plasma frequency and Fermi velocity", "method": {"name": "r²SCAN", "program": "The DFT code and BoltzTraP2 26.3.1", "known_error": "In our tests on 28 metals, its plasma frequencies missed the measured ones by 13% in the median and were mostly too high, most of all in the magnets Fe and FeSn, at 1.7 and 2.6 times the measured."}, "notes": ["BoltzTraP2 interpolated the bands from 663 irreducible k-points. The sums over the Fermi surface are at 300 K, without spin–orbit coupling. The plasma frequency is Drude's, unscreened. All electrons are taken to have one mean free path λ, which isn't calculated. Correlations that make electrons heavier are left out."], "values": {"plasma_frequency_eV": 3.68, "rms_fermi_velocity_1e5_m_per_s": 3.98, "resistivity_times_mean_free_path_1e-16_ohm_m2": 15.3, "lowest_plasma_frequency_eV": 3.33, "highest_plasma_frequency_eV": 3.84, "resistivity_times_mean_free_path_along_best_axis_1e-16_ohm_m2": 14.4, "resistivity_times_mean_free_path_along_worst_axis_1e-16_ohm_m2": 17.5}, "structure": {"cell": {"a": 5.358, "c": 26.302}, "sites": [["Ca", "3a", 0, 0, 0], ["Ca", "3a", 0, 0, 0.1302], ["Ca", "3a", 0, 0, 0.5158], ["Pd", "3a", 0, 0, 0.3181], ["Pd", "3a", 0, 0, 0.8184], ["Pd", "9b", 0.167, 0.833, 0.4013], ["Pd", "9b", 0.1668, 0.8332, 0.9021], ["Au", "3a", 0, 0, 0.6364]], "relaxed_in": "r²SCAN", "starting_structure": "a calculated one from the Alexandria database"}, "ground_state": {"method": "r²SCAN", "program": "dft", "energy_above_hull_meV_per_atom": 20, "magnetic_order": "none"}, "notes_on_the_results": {"notes": ["The plasma frequency is 3.84 eV in the ab plane and 3.33 along c, with a root mean square of 3.68. On their own k-mesh, these sums have 0.59 states per eV and atom at the Fermi level.", "The resistivity times λ is 14.4 × 10⁻¹⁶ Ω m² in the ab plane and 17.5 along c, with a harmonic mean of 15.3."]}, "run_times": {"this_property": ["r²SCAN single point with band energies (12 atoms, 242 k-points, bands at 48 k-points): 45 s on 4 vCPUs (AMD EPYC).", "r²SCAN single point with band energies, 6 runs (12 atoms, 242 k-points): from 17 s (bands at 98 k-points) to 64 s (bands at 663 k-points) on 16 vCPUs (AMD EPYC), summing to 3.9 min.", "BoltzTraP2, band interpolation and Boltzmann transport, 4 runs (12 atoms, 7 bands): from 4 s (48 irreducible k-points) to 6 s (663 irreducible k-points) on 4 vCPUs (AMD EPYC), summing to 18 s.", "Together these used 67 vCPU-minutes."]}}